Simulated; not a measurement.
{"formula": "Na2O2", "space_group": "P-62m", "property": "relaxed structure and ground state", "method": {"name": "optB88-vdW", "program": "VASP 6.6.1", "in_general": "The crystal is relaxed with density functional theory in VASP, a plane-wave PAW code, using optB88-vdW, a nonlocal van der Waals functional, with spin. DFT starts from a learned potential's guess (PET-MAD or PET-OMat) where that lies near the starting structure, and from the starting structure too where the guess goes far. A few collinear magnetic orders are tried wherever a moment survives, and the relaxation keeps the starting symmetry unless such an order lowers it. All this is at 0 K, for perfectly ordered crystals, without zero-point energy, spin–orbit coupling or a Hubbard U. VASP gives the energies, forces and stresses, and our own optimiser moves the atoms and the cell, with the stress corrected for the finite cutoff."}, "notes": ["Its formula, as written here, counts as 2 formula units."], "structure": {"cell": {"a": 6.2, "c": 4.464}, "sites": [["Na", "3f", 0.2997, 0, 0], ["Na", "3g", 0.6338, 0, 0.5], ["O", "2e", 0, 0, 0.3271], ["O", "4h", "1/3", "2/3", 0.1751]], "relaxed_in": "optB88-vdW", "starting_structure": "a measured one from the Crystallography Open Database", "before_relaxation": {"space_group": "P-62m", "cell": {"a": 6.22, "c": 4.47}, "sites": [["Na", "3f", 0.276, 0, 0], ["Na", "3g", 0.634, 0, 0.5], ["O", "2e", 0, 0, 0.333], ["O", "4h", "1/3", "2/3", 0.167]]}}, "values": {"volume_Å3_per_atom": 12.38, "density_g_per_cm3": 2.61, "formation_energy_eV_per_atom": -1.292, "band_gap_eV": 1.83, "least_direct_gap_eV": 2.27, "magnetic_order": "none"}, "measured": ["Measured at an unlisted temperature: a = 6.220 Å and c = 4.470 Å (Tallman et al., Journal of the American Chemical Society 79, 2979, 1957; COD 4124685). The relaxed volume is 0.8% smaller. In the measured cell, the relaxed fractional coordinates put every atom within 0.15 Å of its measured place. One O atom's nearest O in the measured crystal lies at 1.49 Å, and in the relaxed one those two lie 1.56 Å apart. Either the calculation or the measurement may be at fault, since published coordinates are often much less sure than the cell."], "notes_on_the_results": {"notes": ["Relaxed Na₂O₂ (its formula unit is taken as NaO): space group P-62m, 12 atoms in the primitive cell, 12.38 Å³ per atom, 2.61 g/cm³", "Neighbours: Na1 has 6 O (4 at 2.31 and 2 at 2.36 Å). Na2 has 6 O (2 at 2.40 and 4 at 2.45 Å). O1 has 1 O at 1.54 Å and 6 Na (3 at 2.36 and 3 at 2.40 Å). O2 has 1 O at 1.56 Å and 6 Na (3 at 2.31 and 3 at 2.45 Å). The shortest Na–Na distance is 3.04 Å.", "DFT ends in this structure both from the starting structure and from a learned potential's guess.", "Formation energy: −1.292 eV per atom, from bcc Na (space group Im-3m) and O₂ molecules.", "Magnetism: no moments survive from a start with parallel spins.", "Band gap (optB88-vdW): 1.83 eV, indirect, from Γ to A. The least direct gap is 2.27 eV, at A."]}, "run_times": {"this_calculation": ["VASP, optB88-vdW single point, 3 runs (12 atoms): from 25 s (36 k-points, spin-polarised, light settings) to 43 s (175 k-points) on 16 vCPUs (AMD EPYC), summing to 1.7 min.", "The learned potential PET-OMat, finite-difference Hessian to precondition DFT's relaxation, 2 runs (12 atoms): 7 to 14 s each on 4 vCPUs (Intel Xeon).", "VASP, optB88-vdW relaxation, 2 runs (12 atoms, 36 k-points): 48 s (3 steps) and 76 s (5 steps) on 16 vCPUs (AMD EPYC).", "VASP, optB88-vdW single point with band energies (12 atoms, 80 k-points, bands at 89 k-points): 60 s on 16 vCPUs (AMD EPYC).", "Together these used 78 vCPU-minutes."]}}